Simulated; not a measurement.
{"formula": "Ga2Te2S", "space_group": "Cc", "property": "lattice thermal conductivity", "of": {"temperature_K": 600}, "method": {"name": "the phonons' Boltzmann equation with three-phonon, four-phonon and isotope scattering, and wave-like tunnelling between branches, on forces from r²SCAN+rVV10", "program": "The DFT code, phono3py 4.13 and FourPhonon 1.3, with our own scripts for the force constants", "known_error": "In our test of r²SCAN near 300 K on 44 crystals that are bonded in three dimensions, it lay typically 13% above single crystals' measured values and 50% above polycrystals', and one in ten was off by a factor of 2."}, "notes": ["The crystal is taken as perfectly ordered, and any mixing of its elements on one kind of site, as in a solid solution, would usually lower the conductivity, and greatly if their masses differ widely.", "The conductivity is a mean over directions, for the perfect lattice as it is at 0 K, whether or not that survives to this temperature.", "The force constants were fitted to the forces in 142 randomly displaced supercells, with Born charges found by perturbation theory with r²SCAN.", "The strongest bonds set the cubic forces' share, which says little of a loosely held atom.", "The carriers' medians are weighted by the heat that each mode carries, and that of the free path needn't be the product of the other two. These medians follow whichever modes still carry the heat, so more scattering can raise them.", "Branches are counted from the lowest at each wavevector.", "The phonons' mesh has 990 wavevectors, and a listed mode's share of the heat is that of all its equivalent wavevectors together. The modes nearest Γ also stand for the longer waves that the mesh misses, so their shares, and those of the lowest frequencies, depend on the mesh. The four-phonon rates are sampled at random, so the lifetime and share of a mode that is scattered mostly that way can be far off.", "Tunnelling between branches is in the conductivity, and is left out of the shares of the heat and of the medians.", "An element's sites are numbered in the order in which the structure lists them.", "Wavevectors q are in the reciprocal axes of the conventional cell.", "The values leave out spin–orbit coupling.", "The remaining notes are on the crystal's structure and ground state.", "The gap in r²SCAN+rVV10 is typically 20 to 30% too narrow, by our tests.", "With spin–orbit coupling a gap in r²SCAN+rVV10 is usually too narrow, so it needn't be nearer the real one than the gap without."], "values": {"conductivity_W_per_m_K": 1.9, "conductivity_by_axis_W_per_m_K": {"a": 1.8, "b": 1.7, "c": 2.4}, "principal_conductivities_W_per_m_K": [1.5, 1.7, 2.4], "isotopically_pure_conductivity_W_per_m_K": 1.9, "conductivity_in_100_nm_grains_W_per_m_K": 1.3, "conductivity_by_axis_within_one_100_nm_grain_W_per_m_K": {"a": 1.2, "b": 1.2, "c": 1.6}, "frequency_below_which_heat_is_carried_in_100_nm_grains_cm-1": {"50%": 38, "90%": 72}, "percent_of_heat_by_the_lowest_three_branches_in_100_nm_grains": 72, "lattice_thermal_diffusivity_mm2_per_s": 1.3, "isochoric_heat_capacity_MJ_per_m3_K": 1.43, "heat_carriers": {"median_free_path_nm": 33, "median_speed_km_per_s": 1.7, "median_lifetime_ps": 18, "percent_of_heat_capacity_that_carries_half_the_heat": 0.92}, "frequency_below_which_heat_is_carried_cm-1": {"50%": 31, "90%": 64}, "percent_of_heat_by_frequency_cm-1": {"0 to 10": 6, "10 to 20": 22, "20 to 30": 19, "30 to 40": 19, "40 to 50": 12, "50 to 60": 9, "60 to 70": 4, "70 to 80": 3, "over 80": 5}, "percent_of_heat_by_branch": {"1": 27, "2": 29, "3": 24, "4": 5, "5": 5, "6": 1, "7 to 30": 8}, "modes_that_carry_the_most_heat": [{"branch": 1, "at": "q = (0, 0, 1/9)", "equivalent_wavevectors": 2, "frequency_cm-1": 9, "speed_km_per_s": 1.7, "lifetime_ps": 260, "percent_of_heat": 2.4}, {"branch": 3, "at": "q = (1/5, 0, −1/9)", "equivalent_wavevectors": 2, "frequency_cm-1": 19, "speed_km_per_s": 3.1, "lifetime_ps": 65, "percent_of_heat": 2.2}, {"branch": 3, "at": "q = (0, 1/11, 1/9)", "equivalent_wavevectors": 4, "frequency_cm-1": 24, "speed_km_per_s": 3.4, "lifetime_ps": 34, "percent_of_heat": 2.0}, {"branch": 1, "at": "q = (1/5, 0, −1/9)", "equivalent_wavevectors": 2, "frequency_cm-1": 12, "speed_km_per_s": 2.4, "lifetime_ps": 89, "percent_of_heat": 1.6}, {"branch": 3, "at": "q = (0, 0, 1/9)", "equivalent_wavevectors": 2, "frequency_cm-1": 21, "speed_km_per_s": 3.9, "lifetime_ps": 34, "percent_of_heat": 1.6}, {"branch": 3, "at": "q = (0, 1/11, 0)", "equivalent_wavevectors": 2, "frequency_cm-1": 16, "speed_km_per_s": 3.5, "lifetime_ps": 53, "percent_of_heat": 1.6}, {"branch": 2, "at": "q = (1/5, 1/11, −1/9)", "equivalent_wavevectors": 4, "frequency_cm-1": 15, "speed_km_per_s": 2.1, "lifetime_ps": 67, "percent_of_heat": 1.5}, {"branch": 2, "at": "q = (1/5, 1/11, 0)", "equivalent_wavevectors": 4, "frequency_cm-1": 15, "speed_km_per_s": 2.1, "lifetime_ps": 62, "percent_of_heat": 1.4}], "heat_capacity_weighted_anharmonic_linewidth_percent_of_frequency": 3.2, "that_linewidth_without_four_phonon_scattering_percent": 1.4, "cubic_forces_at_classical_thermal_displacements_percent_of_harmonic": 27, "four_phonon_percent_of_heat_carrying_phonons_scattering": 18, "tunnelling_percent_of_conductivity": 6}, "structure": {"cell": {"a": 12.125, "b": 6.953, "c": 7.892, "beta": 120.95}, "sites": [["Ga", "4a", 0, 0.0535, 0], ["Ga", "4a", 0.151, 0.3874, 0.4987], ["Te", "4a", 0.0086, 0.4153, 0.1098], ["Te", "4a", 0.3525, 0.3875, 0.1133], ["S", "4a", 0.1899, 0.0906, 0.6217]], "relaxed_in": "r²SCAN+rVV10", "starting_structure": "a calculated one from the Open Quantum Materials Database"}, "ground_state": {"method": "r²SCAN+rVV10", "program": "dft", "energy_above_hull_meV_per_atom": 33, "magnetic_order": "none"}, "notes_on_the_results": {"notes": ["The direction of the lowest principal value lies 1° from the normal to b and c.", "The conductivity would be 25% higher without four-phonon scattering, and unchanged in the relaxation-time approximation.", "Our own correction for the longest sound waves, which phono3py's mesh samples poorly, gives 12% of the conductivity.", "The grains' walls are taken to scatter every phonon. The conductivity in grains includes 0.10 W/(m K) of tunnelling, which was calculated again with the walls' scattering added to the modes' widths. The values by axis within one grain include tunnelling.", "Tunnelling isn't calculated again for the mean values without four-phonon scattering and with one isotope of each element, but is held at 0.10 W/(m K).", "By the fitted force constants, the lowest optical mode at Γ is 45 cm⁻¹, moving the atoms mostly along a, with 58% of its kinetic energy on Te (35% on Te1 and 23% on Te2), 31% on Ga (15% on Ga1 and 15% on Ga2) and 11% on S; and the lowest mode of the waves that double the cell, at q = (1/2, 1/2, 0), is 32 cm⁻¹, with 63% of its kinetic energy on Te (34% on Te2 and 28% on Te1) and 32% on Ga (16% on Ga2 and 16% on Ga1). Under 40 cm⁻¹ the fit can be off by tens of cm⁻¹, and can hide a weak instability. A mode can be low because its atoms are heavy, so these shares needn't show which atom is held most loosely.", "A separate calculation of its harmonic spectrum, by frozen waves, found no imaginary mode at its own wavevectors."]}, "run_times": {"this_property": ["Drawing of randomly displaced supercells: 2 s on 4 vCPUs (AMD EPYC).", "r²SCAN+rVV10 single point, 144 runs: from 4 s (30 atoms, 2×2×2 k-mesh) to 44 s (40 atoms, 9 k-points) on 16 vCPUs, summing to 36 min.", "r²SCAN+rVV10 single point, 2 runs (30 atoms, 6 k-points): 18 to 19 s each on 4 vCPUs (Intel Xeon).", "r²SCAN DFPT permittivity and Born charges with their ground state (10 atoms, 60 k-points, further k-points of its own for the field's response): 69 s on 16 vCPUs (Intel Xeon).", "phono3py and FourPhonon, phonon Boltzmann transport with three-phonon scattering and randomly sampled four-phonon processes, after a fit of force constants to given forces (10 atoms, 990 three-phonon q-points): 4.9 min on 16 vCPUs (AMD EPYC).", "Together these used 11 vCPU-hours."]}}